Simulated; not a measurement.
{"formula": "MgRh4Zn2In", "space_group": "P4/mmm", "property": "electric field gradients and quadrupole couplings", "method": {"name": "r²SCAN", "program": "dft", "known_error": "In our tests on 74 crystals, 83 quadrupole couplings of various elements lay typically 10% from the measured ones, and within 25% four times in five, though small ones can be far off."}, "notes": ["The gradients are for atoms at rest. Vzz is the tensor's principal value of largest size. A coupling is the size of eQVzz/h, for the isotope's tabulated quadrupole moment Q (Stone, IAEA, INDC(NDS)-0833, 2021). A site's number counts its element's sites in the structure's order.", "Spin–orbit coupling is left out, which can move the gradients at and beside In. In our tests it moved some heavy elements' by next to nothing, and Bi's in Bi₂Se₃ by over half."], "caution": "Some of these results are doubtful; see the notes after them.", "structure": {"cell": {"a": 4.337, "c": 6.138}, "sites": [["Mg", "1a", 0, 0, 0], ["Rh", "4i", 0, 0.5, 0.2455], ["Zn", "1b", 0, 0, 0.5], ["Zn", "1c", 0.5, 0.5, 0], ["In", "1d", 0.5, 0.5, 0.5]], "relaxed_in": "r²SCAN", "starting_structure": "a calculated one from the Open Quantum Materials Database"}, "values": {"sites": {"Mg": {"Vzz_1e21_V_per_m2": 0.1, "asymmetry": 0.0, "isotope": "25Mg", "quadrupole_coupling_size_MHz": 0.47, "highest_NQR_line_MHz": 0.141}, "Rh": {"Vzz_1e21_V_per_m2": null}, "Zn1": {"Vzz_1e21_V_per_m2": -0.79, "asymmetry": 0.0, "isotope": "67Zn", "quadrupole_coupling_size_MHz": 2.32, "highest_NQR_line_MHz": 0.697}, "Zn2": {"Vzz_1e21_V_per_m2": 1.07, "asymmetry": 0.0, "isotope": "67Zn", "quadrupole_coupling_size_MHz": 3.16, "highest_NQR_line_MHz": 0.949}, "In": {"Vzz_1e21_V_per_m2": 0.41, "asymmetry": 0.0, "Vzz_axis": "along c", "isotope": "115In", "quadrupole_coupling_size_MHz": 7.71, "highest_NQR_line_MHz": 1.28}}}, "ground_state": {"method": "r²SCAN", "program": "dft", "energy_above_hull_meV_per_atom": 35, "magnetic_order": "none"}, "notes_on_the_results": {"notes": ["In 10²¹ V/m², Vzz comes out as +0.25 (asymmetry 0.35) at Rh. That isn't given as a value, since it changes much with the k-points.", "By Löwdin's projections, In's p orbital along the axis of Vzz holds 0.82 electrons, and the two across it 0.84 each on average. These counts move charge from anions to cations, so they compare only between sites with like neighbours, and to about 0.03 electron. In our tests an imbalance of under 0.2 electron followed the gradient poorly.", "At Mg, Zn1 and Zn2, a coarser mesh of k-points may change the gradient by up to a quarter, or by 0.04 × 10²¹ V/m² where it is small."]}, "run_times": {"this_property": ["r²SCAN single point with electric field gradients (8 atoms, 3,528 k-points): 15 s on 16 vCPUs (AMD EPYC).", "r²SCAN single point with electric field gradients (8 atoms, 1,694 k-points): 27 s on 4 vCPUs (AMD EPYC).", "r²SCAN single point (8 atoms, 768 k-points): 23 s on 4 vCPUs (AMD EPYC).", "Together these used 7.3 vCPU-minutes."]}}